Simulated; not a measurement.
{"material": "amorphous In₃₉Sn₃₉Ga₂₂ oxide", "nominal_atomic_percent": {"Ga": 8.16, "In": 14.47, "O": 62.89, "Sn": 14.47}, "how_its_cells_were_made": "The learned potential PET-MAD-S 1.6 cooled 6 melts of about 97 atoms (starting temperature 3600 to 4200 K) at 79 to 91 K/ps, with its pressure corrected to DFT's, to 45% of their starting temperature, and then to 300 K in a few ps. VASP, in r²SCAN+rVV10 without spin, then relaxed each glass's atoms and volume at 0 K. Springs kept the hot anions from pairing. So fast a quench leaves more disorder than a real glass has, and the composition may really crystallise or unmix.", "cell": "Number 5 of 6. One cell's values scatter about the glass's.", "atoms_in_the_cell": {"Ga": 8, "In": 14, "O": 61, "Sn": 14}, "structure": {"method": "A learned potential's quench, last relaxed in r²SCAN+rVV10 by our DFT code.", "cubic_cell_side_angstrom": 10.713, "positions_angstrom": {"Ga": [[9.91, 6.34, 2.4], [4.82, 9.27, 1.07], [4.03, 8.79, 4.12], [8.07, 3.82, 2.56], [3.6, 0.21, 9.1], [3.75, 8.72, 7.15], [0.93, 5.59, 10.61], [3.07, 3.87, 4.53]], "In": [[0.99, 6.86, 5.32], [7.63, 10.15, 2.73], [0.12, 2.68, 2.42], [8.5, 8.38, 5.29], [9.88, 3.71, 7.06], [0.19, 9.37, 3.05], [7.8, 1.68, 0.13], [4.73, 0.99, 6.08], [1.7, 8.65, 10.21], [8.01, 5.29, 10.35], [6.76, 5.02, 5.01], [3.33, 3.36, 0.45], [8.7, 8.64, 10.65], [9.81, 6.76, 8.06]], "O": [[1.52, 2.88, 4.08], [3.95, 2.02, 1.83], [6.57, 0.6, 4.25], [0.82, 3.12, 8.28], [10.19, 7.49, 3.87], [8.27, 4.11, 8.51], [2.66, 4.42, 6.4], [7.91, 7.1, 9.08], [2.15, 6.63, 9.68], [9.05, 0.42, 7.47], [4.29, 10.09, 2.73], [1.38, 0.32, 3.5], [8.92, 2.16, 3.24], [0.7, 0.2, 9.33], [7.84, 10.36, 9.95], [7.65, 5.65, 3.23], [9.75, 2.22, 0.4], [6.58, 0.88, 1.59], [4.12, 2.19, 4.46], [9.1, 10.29, 4.45], [0.88, 6.63, 1.5], [3.87, 4.42, 9.37], [4.66, 5.0, 4.76], [3.54, 5.27, 1.27], [5.08, 7.61, 6.13], [9.86, 4.52, 2.43], [3.61, 7.88, 0.74], [7.47, 3.68, 0.82], [5.83, 5.23, 7.31], [2.65, 9.44, 8.48], [6.54, 8.78, 1.12], [7.83, 6.54, 6.14], [10.22, 2.11, 5.75], [2.65, 1.53, 6.73], [1.5, 9.49, 1.36], [7.93, 3.48, 5.93], [2.14, 5.5, 3.97], [6.03, 6.1, 0.4], [2.23, 8.18, 3.78], [4.8, 7.43, 8.67], [10.43, 8.49, 9.3], [7.29, 9.04, 7.08], [1.32, 3.86, 0.21], [3.88, 9.84, 5.59], [7.17, 8.33, 3.67], [3.85, 10.52, 0.16], [2.58, 7.25, 6.65], [6.51, 3.43, 3.49], [8.58, 6.88, 1.17], [10.05, 5.61, 9.78], [10.64, 5.54, 6.58], [5.02, 10.49, 7.98], [1.45, 1.66, 1.14], [6.85, 1.34, 6.58], [10.19, 8.23, 6.62], [2.93, 1.9, 9.51], [4.79, 2.79, 7.27], [0.95, 10.21, 6.08], [6.67, 1.85, 9.13], [4.69, 7.33, 3.1], [9.35, 9.65, 1.67]], "Sn": [[10.63, 9.97, 7.73], [1.29, 1.25, 5.3], [5.52, 1.82, 3.03], [6.61, 7.03, 2.2], [6.55, 7.23, 7.58], [4.04, 5.89, 6.43], [7.15, 0.04, 8.13], [6.67, 3.25, 7.66], [2.67, 0.34, 1.88], [2.9, 3.17, 7.92], [4.17, 6.29, 10.23], [8.38, 1.42, 5.13], [0.64, 2.05, 10.0], [2.77, 6.69, 2.46]]}}, "density": {"method": "The volume that VASP's r²SCAN+rVV10 gave after the learned potential's quench.", "known_error": "It was 4% from the measured density (root mean square) in 45 oxide glasses and dense films.", "g_per_cm3": 6.49}, "thermal_conductivity": {"method": "Calculated by the harmonic theory of Allen and Feldman, in r²SCAN+rVV10 without spin, by our plane-wave PAW DFT code. That relaxed the cell's atoms again at its volume, to 0.003 eV/Å, and found its force constants by perturbation theory, at 500 eV and Γ. They were interpolated to 4×4×4 wavevectors, with the long-ranged forces of the Born charges. A mode's diffusivity sums its couplings to the others by the heat flux, and we gave that sum's delta function a Gaussian's standard deviation of 1.1 meV, which is four spacings of the lower half of the modes. The modes have Bose–Einstein statistics, and the structure is frozen at every temperature. Anharmonicity, the long free paths of sound waves, any electrons' heat and a film's interfaces are left out.", "known_error": "It usually reads low, and it failed its check on films. For about 55 bulk oxide glasses at room temperature, it gave a median 0.8 of the measured value, and 0.65 to 1.1 for eight in ten. About a quarter of those were measured as diffusivities, which we multiplied by our own heat capacities. For 19 oxide and nitride films the median was 0.8 too, but that range was 0.5 to 1.6, and it predicted the changes between one laboratory's films no better than assuming none. In–Zn and In–Ga–Zn oxides read 0.45 to 0.75, and no oxide of Hf or Zr could be checked. Other temperatures are nearly unchecked, and the cold values can be much lower still, as Si₃N₄'s was at 100 K.", "cautions": ["Some of these results are doubtful; see the notes after them."], "at_300_k_w_per_m_k": 0.814, "along_x_y_and_z_at_300_k_w_per_m_k": [0.754, 0.849, 0.84], "by_temperature_w_per_m_k": {"100 K": 0.46, "150 K": 0.6, "200 K": 0.698, "250 K": 0.766, "300 K": 0.814, "400 K": 0.873, "500 K": 0.905, "600 K": 0.924}, "notes_on_the_results": {"cautions": ["In this cell, some interpolated modes away from Γ are imaginary, and are left out."]}}, "dielectric_response": {"method": "Perturbation theory in r²SCAN+rVV10 by our DFT code, on a shifted 2×2×2 mesh, with the ions' part from the harmonic modes at Γ. One soft mode can dominate that part in a cell.", "known_error": "These weren't themselves checked against measurements. In 356 oxide cells both constants were a median 2% above those of a method in VASP, whose static constant erred by about 25% against measured oxides. That one was 1.6 to 1.8 times too high for five of nine films with much La or Zr, and only 0.4 to 0.6 of the four highest measured constants, those of Nb₂O₅, SrTa₂O₆, LaLuO₃ and a bismuth borate.", "electronic_dielectric_constant": 4.22, "static_dielectric_constant": 16.7, "mean_born_charges_e": {"Ga": 3.04, "In": 3.36, "O": -2.09, "Sn": 4.01}}, "run_times": ["r²SCAN+rVV10 relaxation, perturbation theory with a field and Allen–Feldman sums in our DFT code (97 atoms): 562 s on 16 vCPUs (AMD EPYC)."]}